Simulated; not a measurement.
{"formula": "V4W4Mo5", "space_group": "C2/m", "property": "relaxed structure and formation energy", "method": {"name": "r²SCAN", "program": "dft", "known_error": "On alloys and other crystals with few anions or none in our tests, it missed measured formation enthalpies by 0.05 eV per atom and volumes by 1.5% on average. Its competing phases and elements may have used any of our builds. Put on one zero, their energies agreed within 0.13 meV per atom in nine of ten, but about one magnetic run in fifty ended in another state."}, "notes": ["A learned potential took the relaxation's first steps, and DFT finished it. No distortion of lower symmetry was looked for, except any that an order of spins or orbitals brings, so the crystal may be unstable against one.", "The values with spin–orbit coupling rest on a further run, with no atom moved. All the others leave it out.", "The hull is built from a list of measured and predicted phases of these elements, in the same method. Most of those were relaxed by a learned potential and then loosely by DFT, which in a few left the potential's cell as it was.", "In our tests the cohesive energies of 22 transition metals missed by 0.4 eV per atom on average, and a compound carries its elements' errors in proportion.", "The states at the Fermi level are averaged over about 0.1 eV.", "A label such as V1 counts that element's sites, in the structure's order.", "The formation energy is relative to bcc V, bcc W and bcc Mo.", "Our list of phases has no other structure of this formula, so none was compared."], "values": {"formation_energy_eV_per_atom": -0.082, "energy_above_hull_meV_per_atom": 34, "cohesive_energy_eV_per_atom": 6.14, "band_gap_eV": 0.0, "states_at_fermi_level_per_eV_per_atom": 0.48, "unenhanced_sommerfeld_coefficient_mJ_per_K2_per_mol_of_atoms": 1.13, "density_g_per_cm3": 12.11, "volume_Å3_per_atom": 14.97, "magnetic_order": "none", "formation_energy_with_spin_orbit_eV_per_atom": -0.074, "band_gap_with_spin_orbit_eV": 0.0, "states_at_fermi_level_with_spin_orbit_per_eV_per_atom": 0.48, "dimensions_of_bonding": 3, "is_polar": false, "nearest_neighbours_Å": {"V–V": 2.62, "V–Mo": 2.63, "W–Mo": 2.65}, "neighbours": {"V1": "5 V (1 at 2.62, 2 at 2.68 and 2 at 3.07 Å), 5 W at 2.67 to 3.11 Å and 4 Mo (3 at 2.68 and 1 at 3.12 Å)", "V2": "5 Mo (1 at 2.63, 1 at 3.05 and 3 at 3.11 Å), 5 V (1 at 2.63, 2 at 2.68 and 2 at 3.07 Å) and 4 W (3 at 2.68 and 1 at 2.73 Å)", "W1": "6 Mo (4 at 2.65 to 2.71 and 2 at 3.10 Å), 5 V (4 at 2.67 to 2.73 and 1 at 3.06 Å) and 3 W (2 at 3.10 and 1 at 3.12 Å)", "W2": "7 Mo (4 at 2.66 to 2.70 and 3 at 3.11 to 3.13 Å), 4 V (1 at 2.68, 1 at 2.74 and 2 at 3.11 Å) and 3 W (2 at 2.70 and 1 at 3.12 Å)", "Mo1": "4 W at 2.70 Å, 8 Mo (4 at 2.72 and 4 at 3.12 Å) and 2 V at 3.12 Å", "Mo2": "6 W (5 at 2.65 to 2.71 and 1 at 3.11 Å), 4 V (1 at 2.68 and 3 at 3.11 Å) and 4 Mo (1 at 2.71, 1 at 2.74 and 2 at 3.12 Å)", "Mo3": "4 V (1 at 2.63, 2 at 2.68 and 1 at 3.05 Å), 5 W (1 at 2.66, 2 at 3.10 and 2 at 3.13 Å) and 5 Mo (4 at 2.71 to 2.74 and 1 at 3.19 Å)"}, "lowest_mixture_of_other_formulas": [{"formula": "VMo2", "space_group": "I4/mmm", "share_of_atoms": 0.462, "formation_energy_eV_per_atom": -0.131, "structure_is_from": "Alexandria"}, {"formula": "VW3", "space_group": "Fm-3m", "share_of_atoms": 0.308, "formation_energy_eV_per_atom": -0.092, "structure_is_from": "the Materials Project"}, {"formula": "VWMo", "space_group": "I4mm", "share_of_atoms": 0.231, "formation_energy_eV_per_atom": -0.117, "structure_is_from": "OQMD"}], "energy_above_that_mixture_meV_per_atom": 34}, "structure": {"cell": {"a": 12.795, "b": 4.401, "c": 8.062, "beta": 120.97}, "sites": [["V", "4i", 0.0754, 0, 0.6878], ["V", "4i", 0.3871, 0, 0.4634], ["W", "4i", 0.1534, 0, 0.3875], ["W", "4i", 0.2324, 0, 0.0797], ["Mo", "2a", 0, 0, 0], ["Mo", "4i", 0.3057, 0, 0.7667], ["Mo", "4i", 0.462, 0, 0.1597]], "relaxed_in": "r²SCAN", "before_relaxation": {"source": "a calculated one from the Alexandria database", "space_group": "C2/m", "cell": {"a": 12.865, "b": 4.419, "c": 8.104, "beta": 120.84}, "sites": [["V", "4i", 0.0755, 0, 0.6878], ["V", "4i", 0.387, 0, 0.4629], ["W", "4i", 0.1533, 0, 0.3877], ["W", "4i", 0.2323, 0, 0.0794], ["Mo", "2a", 0, 0, 0], ["Mo", "4i", 0.3057, 0, 0.7666], ["Mo", "4i", 0.4621, 0, 0.1601]]}}, "notes_on_the_results": {"notes": ["No lower state came from starting with parallel or opposed spins."]}, "run_times": {"relaxation_and_ground_state": ["The learned potential PET-OMat, first guess at the structure, which DFT may not use (13 atoms): 10 s on 4 vCPUs (AMD EPYC).", "r²SCAN single point, 4 runs (13 atoms): from 11 s (192 k-points, light settings) to 21 s (48 k-points, spin-polarised) on 4 vCPUs (AMD EPYC), summing to 61 s.", "r²SCAN single point, 9 runs: from 11 s (13 atoms, 192 k-points, spin-polarised, light settings) to 31 s (26 atoms, 108 k-points, spin-polarised, light settings) on 16 vCPUs (AMD EPYC), summing to 2.6 min.", "r²SCAN relaxation, 2 runs (13 atoms, 5 steps): 15 s (200 k-points) and 17 s (450 k-points) on 16 vCPUs (AMD EPYC).", "r²SCAN single point with band energies (13 atoms, 225 k-points, bands at 324 k-points): 22 s on 16 vCPUs (AMD EPYC).", "r²SCAN single point with density of states (13 atoms, 108 k-points, 864-point k-mesh for the density of states): 14 s on 16 vCPUs (AMD EPYC).", "r²SCAN+SOC single point with density of states (13 atoms, 108 k-points, 864-point k-mesh for the density of states): 56 s on 16 vCPUs (AMD EPYC).", "Together these used 79 vCPU-minutes."]}}